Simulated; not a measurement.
{"formula": "K3NaPt2O6", "space_group": "C2/m", "property": "spin–orbit splittings at the band edges", "method": {"name": "r²SCAN with spin–orbit coupling", "program": "dft", "known_error": "In our tests on 11 semiconductors with no atom heavier than tellurium, r²SCAN's split-off energies were typically 5% under the measured ones (in Carrier and Wei, arXiv:cond-mat/0403409), while its gaps are usually too narrow, and its spin splittings have had only one test against measurement (Sakano et al., arXiv:1205.3005)."}, "notes": ["The bands, and so the gap, were made self-consistent with spin–orbit coupling, with no atom moved.", "The crystal has an inversion, which with time reversal keeps every level twofold, so no band's spins are split.", "Coordinates of k are in the reciprocal axes of the conventional cell.", "The remaining notes are on the crystal's structure and ground state.", "In our tests on compounds of Rh, Ir, Pd, Pt or Au with oxygen or a halogen, the gap in r²SCAN was typically 30 to 50% narrower than HSE06's, which may itself be too wide."], "structure": {"cell": {"a": 5.593, "b": 9.688, "c": 6.127, "beta": 107.83}, "sites": [["K", "2a", 0, 0, 0], ["K", "4g", 0, 0.3412, 0], ["Na", "2d", 0, 0.5, 0.5], ["Pt", "4h", 0, 0.1668, 0.5], ["O", "4i", 0.2001, 0, 0.6765], ["O", "8j", 0.2404, 0.3198, 0.6792]], "relaxed_in": "r²SCAN", "starting_structure": "a calculated one from the Open Quantum Materials Database"}, "values": {"r²SCAN_gap_without_the_coupling_eV": 1.81, "r²SCAN_gap_with_the_coupling_eV": 1.78, "valence_top_at": "zone-boundary point k = (0, 1, 0)", "conduction_bottom_at": "near k = (0.58, 0, −0.5)", "valence_spin_splitting_meV": 0, "valence_spin_splitting_coefficient_α_eV_Å": 0, "conduction_spin_splitting_meV": 0, "conduction_spin_splitting_coefficient_α_eV_Å": 0}, "ground_state": {"method": "r²SCAN", "program": "dft", "energy_above_hull_meV_per_atom": 15, "magnetic_order": "none"}, "notes_on_the_results": {"notes": ["Without the coupling, neither edge is a threefold level that lies clear of the other bands, so no split-off energy is given."]}, "run_times": {"this_property": ["r²SCAN+SOC single point with band energies (12 atoms, 4×4×4 k-mesh, with a search for the band edges over many further k-points): 7 s on 16 vCPUs (AMD EPYC)."]}}